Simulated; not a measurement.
{"formula": "Y5Co2Rh", "space_group": "I4/mcm", "property": "electric field gradients and quadrupole couplings", "method": {"name": "r²SCAN", "program": "dft", "known_error": "In our tests on 74 crystals, none a known magnet or with a U, 83 quadrupole couplings lay typically 10% from the measured ones, but small ones can be far off, and in four salts with nearly degenerate d orbitals Fe's Mössbauer splittings were mostly 1.6 to 3 times too large."}, "notes": ["The gradients are for atoms at rest. Vzz is the tensor's principal value of largest size. A coupling is the size of eQVzz/h, for the isotope's tabulated quadrupole moment Q (Stone, IAEA, INDC(NDS)-0833, 2021). A site's number counts its element's sites in the structure's order.", "The remaining notes are on the crystal's structure and ground state.", "r²SCAN puts the magnetic metals Cr, Fe and Co too low in energy beside many of their compounds, so one that has been made can seem unstable, most of all where that element is among its competing phases.", "r²SCAN can give a metal moments that are too large, or that the real one lacks, and can choose the wrong order."], "caution": "Some of these results are doubtful; see the notes after them.", "values": {"sites": {"Y1": {"Vzz_1e21_V_per_m2": 5.42, "asymmetry": 0.11}, "Y2": {"Vzz_1e21_V_per_m2": 2.59, "asymmetry": 0.28}, "Co": {"Vzz_1e21_V_per_m2": 4.88, "asymmetry": 0.35, "Vzz_axis": "at right angles to c (towards a neighbouring Co)", "isotope": "59Co", "quadrupole_coupling_size_MHz": 49.6, "highest_NQR_line_MHz": 10.5}, "Rh": {"Vzz_1e21_V_per_m2": -6.92, "asymmetry": 0.39}}}, "structure": {"cell": {"a": 7.096, "c": 14.629}, "sites": [["Y", "4c", 0, 0, 0], ["Y", "16l", 0.1771, 0.6771, 0.1438], ["Co", "8h", 0.3916, 0.8916, 0], ["Rh", "4a", 0, 0, 0.25]], "relaxed_in": "r²SCAN", "starting_structure": "a calculated one from the Alexandria database"}, "ground_state": {"method": "r²SCAN", "program": "dft", "energy_above_hull_meV_per_atom": 51, "magnetic_order": "antiferromagnetic"}, "notes_on_the_results": {"notes": ["By Löwdin's projections, Co's d orbitals hold 7.91 electrons, and dxy + dx²−y² − (dxz + dyz)/2 − dz² is +0.18, with z along the axis of Vzz. These counts move charge from anions to cations, so they compare only between sites with like neighbours, and to about 0.03 electron. A positive imbalance makes Vzz more positive, but uneven p orbitals, which aren't counted, often outweigh it.", "At Y1, Y2 and Rh, a coarser mesh of k-points may change the gradient by up to a quarter, or by 0.04 × 10²¹ V/m² where it is small.", "The gradients are those of the magnetic state, whose order, uneven filling of the orbitals or slight distortion can give a site a gradient or an asymmetry that the structure's symmetry forbids. Where it makes a site's atoms differ, the largest is given. Vzz runs from +1.34 to +4.88 at Co and from +2.35 to +2.59 at Y2. An NQR line leaves out the hyperfine field of that order, which would split it.", "The remaining notes are on the crystal's structure and ground state.", "In its magnetic order, a distortion strains the crystal by up to 0.7%, which is averaged out in the structure that is given."]}, "run_times": {"this_property": ["r²SCAN single point with electric field gradients, 2 runs (32 atoms, spin-polarised): 2.6 min (72 k-points) and 4.7 min (144 k-points) on 16 vCPUs (AMD EPYC).", "r²SCAN single point (32 atoms, 128 k-points, spin-polarised): 5.8 min on 16 vCPUs (AMD EPYC).", "Together these used 3.5 vCPU-hours."]}}